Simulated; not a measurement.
{"material": "amorphous Ti₇₇Hf₂₃ oxide", "nominal_atomic_percent": {"Hf": 7.67, "O": 66.67, "Ti": 25.67}, "how_its_cells_were_made": "The learned potential PET-MAD-S 1.6 cooled 6 melts of about 102 atoms (starting temperature 2900 to 3300 K) at 65 to 73 K/ps, with its pressure corrected to DFT's, to 45% of their starting temperature, and then to 300 K in a few ps. VASP, in r²SCAN+rVV10 without spin, then relaxed each glass's atoms and volume at 0 K. Springs kept the hot anions from pairing. So fast a quench leaves more disorder than a real glass has, and the composition may really crystallise or unmix.", "cell": "Number 4 of 6. One cell's values scatter about the glass's.", "atoms_in_the_cell": {"Hf": 8, "O": 68, "Ti": 26}, "structure": {"method": "A learned potential's quench, last relaxed in r²SCAN+rVV10 by our DFT code.", "cubic_cell_side_angstrom": 10.571, "positions_angstrom": {"Hf": [[0.48, 2.9, 5.45], [5.53, 6.61, 4.48], [2.28, 7.41, 2.07], [5.82, 2.76, 10.21], [0.7, 1.21, 8.75], [1.99, 7.86, 7.64], [7.76, 5.52, 10.12], [8.94, 3.63, 7.96]], "O": [[8.67, 8.13, 7.23], [8.75, 8.02, 2.55], [2.53, 2.55, 4.63], [6.14, 2.37, 1.85], [7.6, 6.62, 4.86], [4.75, 4.66, 4.15], [4.83, 10.0, 9.79], [4.71, 0.32, 2.71], [5.78, 4.57, 0.68], [2.68, 6.0, 3.45], [9.2, 4.41, 6.0], [2.06, 1.49, 1.72], [1.4, 4.61, 4.95], [6.24, 8.61, 8.19], [8.19, 9.88, 9.64], [0.53, 8.21, 9.09], [2.98, 4.63, 10.21], [6.16, 6.79, 10.33], [7.33, 0.22, 7.17], [1.36, 5.99, 8.5], [8.33, 0.43, 1.93], [3.88, 6.84, 8.59], [2.08, 0.12, 9.81], [4.88, 0.32, 5.65], [0.14, 10.19, 2.79], [8.05, 5.6, 7.96], [9.74, 2.93, 3.86], [4.55, 2.61, 6.16], [9.9, 4.81, 9.51], [1.28, 3.94, 2.13], [1.09, 8.92, 6.22], [9.41, 2.73, 1.13], [5.35, 5.97, 6.46], [7.59, 3.57, 9.57], [3.15, 4.23, 7.43], [10.14, 10.32, 7.8], [10.41, 0.32, 0.03], [3.82, 3.62, 2.13], [2.41, 9.24, 1.43], [2.58, 1.2, 7.54], [9.95, 5.59, 3.47], [6.9, 3.36, 6.71], [6.26, 9.22, 1.12], [9.33, 1.9, 9.02], [1.38, 2.79, 9.89], [9.23, 2.0, 6.3], [6.86, 1.04, 10.55], [10.5, 6.6, 6.16], [0.96, 0.92, 5.51], [6.8, 9.87, 3.58], [9.39, 9.84, 4.92], [7.11, 1.68, 4.81], [1.19, 7.99, 3.75], [2.7, 6.83, 6.05], [0.55, 3.17, 7.54], [0.91, 6.58, 0.93], [3.55, 9.13, 7.6], [5.31, 8.32, 5.49], [2.88, 10.16, 4.53], [3.91, 2.06, 10.34], [3.89, 6.87, 0.87], [8.62, 5.27, 1.39], [5.29, 4.38, 8.82], [5.53, 1.41, 8.39], [8.97, 7.23, 9.94], [7.33, 4.22, 3.59], [6.37, 6.36, 2.56], [4.54, 8.03, 3.12]], "Ti": [[9.29, 8.73, 8.78], [2.92, 4.2, 3.68], [10.03, 4.0, 2.31], [8.82, 9.73, 3.14], [0.12, 6.45, 9.9], [9.01, 0.19, 6.46], [3.11, 1.16, 5.72], [3.69, 0.58, 9.11], [8.71, 6.42, 6.41], [1.05, 9.76, 4.66], [8.4, 6.3, 3.0], [4.42, 5.8, 9.94], [6.37, 0.31, 1.95], [8.05, 3.23, 4.93], [6.1, 1.57, 6.38], [4.99, 4.26, 7.03], [6.49, 10.3, 8.98], [1.86, 4.24, 8.61], [5.74, 4.01, 2.45], [8.84, 1.3, 0.19], [2.48, 3.01, 0.84], [5.56, 7.62, 1.39], [4.87, 9.74, 4.09], [1.24, 10.56, 1.27], [4.92, 7.92, 7.29], [1.32, 6.5, 4.95]]}}, "density": {"method": "The volume that VASP's r²SCAN+rVV10 gave after the learned potential's quench.", "known_error": "It was 4% from the measured density (root mean square) in 45 oxide glasses and dense films.", "g_per_cm3": 5.29}, "thermal_conductivity": {"method": "Calculated by the harmonic theory of Allen and Feldman, in r²SCAN+rVV10 without spin, by our plane-wave PAW DFT code. That relaxed the cell's atoms again at its volume, to 0.003 eV/Å, and found its force constants by perturbation theory, at 500 eV and Γ. They were interpolated to 4×4×4 wavevectors, with the long-ranged forces of the Born charges. A mode's diffusivity sums its couplings to the others by the heat flux, and we gave that sum's delta function a Gaussian's standard deviation of 1.2 meV, which is four spacings of the lower half of the modes. The modes have Bose–Einstein statistics, and the structure is frozen at every temperature. Anharmonicity, the long free paths of sound waves, any electrons' heat and a film's interfaces are left out.", "known_error": "It usually reads low, and it failed its check on films. For about 55 bulk oxide glasses at room temperature, it gave a median 0.8 of the measured value, and 0.65 to 1.1 for eight in ten. About a quarter of those were measured as diffusivities, which we multiplied by our own heat capacities. For 19 oxide and nitride films the median was 0.8 too, but that range was 0.5 to 1.6, and it predicted the changes between one laboratory's films no better than assuming none. In–Zn and In–Ga–Zn oxides read 0.45 to 0.75, and no oxide of Hf or Zr could be checked. Other temperatures are nearly unchecked, and the cold values can be much lower still, as Si₃N₄'s was at 100 K.", "at_300_k_w_per_m_k": 1.02, "along_x_y_and_z_at_300_k_w_per_m_k": [1.03, 1.07, 0.967], "by_temperature_w_per_m_k": {"100 K": 0.448, "150 K": 0.659, "200 K": 0.818, "250 K": 0.936, "300 K": 1.02, "400 K": 1.14, "500 K": 1.2, "600 K": 1.24}}, "dielectric_response": {"method": "Perturbation theory in r²SCAN+rVV10 by our DFT code, on a shifted 2×2×2 mesh, with the ions' part from the harmonic modes at Γ. One soft mode can dominate that part in a cell.", "known_error": "These weren't themselves checked against measurements. In 356 oxide cells both constants were a median 2% above those of a method in VASP, whose static constant erred by about 25% against measured oxides. That one was 1.6 to 1.8 times too high for five of nine films with much La or Zr, and only 0.4 to 0.6 of the four highest measured constants, those of Nb₂O₅, SrTa₂O₆, LaLuO₃ and a bismuth borate.", "electronic_dielectric_constant": 5.2, "static_dielectric_constant": 38.1, "mean_born_charges_e": {"Hf": 5.35, "O": -2.6, "Ti": 5.16}}, "run_times": ["r²SCAN+rVV10 relaxation, perturbation theory with a field and Allen–Feldman sums in our DFT code (102 atoms): 653 s on 16 vCPUs (AMD EPYC)."]}